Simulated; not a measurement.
{"formula": "MnAu5Ga", "space_group": "Cmcm", "property": "magnetocrystalline anisotropy and orbital moments", "method": {"name": "r²SCAN with spin–orbit coupling, in the projected form, by second variation, summed by tetrahedra, without the spins' canting", "program": "dft", "known_error": "On 20 ferromagnetic metals in our tests, given their measured structures and orders, it had the measured easy direction for 16 and the anisotropy constant within a factor of two for 10, but another order can reverse its sign. r²SCAN has no unique form for spins that can tilt. On 60 random magnets with small cells, in the DFT code but with smearing, older PAW data and coarser k-meshes, the spin–orbit part in its multicollinear form, which we trust less, differed from the projected form's by a median of 21%, and had the other sign for 6."}, "notes": ["With so heavy an element, second variation can be a third off a self-consistent result.", "The anisotropy is for 0 K, and includes the dipolar energy. We haven't tested the orbital moments against measurements.", "An element's sites are numbered as they come in the structure.", "The remaining notes are on the crystal's structure and ground state.", "r²SCAN can give a metal moments that are too large, or that the real one lacks, and can choose the wrong order."], "structure": {"cell": {"a": 7.627, "b": 5.713, "c": 11.378}, "sites": [["Mn", "4a", 0, 0, 0], ["Au", "4c", 0, 0.0325, 0.25], ["Au", "16h", 0.195, 0.3578, 0.1075], ["Ga", "4c", 0, 0.6033, 0.25]], "relaxed_in": "r²SCAN", "starting_structure": "a calculated one from the Alexandria database"}, "values": {"anisotropy_constant_MJ_per_m3": 0.55, "anisotropy_energy_meV_per_magnetic_atom": 0.42, "easy_axis": "b", "hard_axis": "a", "direction_is_clear_of_the_k_point_error": true, "orbital_moments_μB": {"spins along b": {"Mn": -0.008, "Au2": 0.013}, "spins along c": {"Mn": 0.005, "Au2": 0.011}}}, "ground_state": {"method": "r²SCAN", "program": "dft", "energy_above_hull_meV_per_atom": 52, "magnetic_order": "antiferromagnetic"}, "notes_on_the_results": {"notes": ["In the calculated order, spins are parallel out to 4.76 Å, and opposed in all of the Mn–Mn pairs at 5.69 Å and in none at 5.71 Å. The real crystal's pattern can be another.", "Spin–orbit coupling is added to the collinear state by second variation. In r²SCAN the spin moments within atomic spheres are Mn ±4.26, Au2 ±0.03 μB.", "The easiest direction is b. Spins along c cost 0.42 meV per magnetic atom more, and along a, the hardest, 0.46. The barrier between the first two is K = 0.55 MJ/m³, to within about 0.05 from the k-points and how they are summed.", "In meV per magnetic atom, the energy along c less that along b is made of +0.353 from spin–orbit coupling in second variation with smearing, +0.002 from removing the smearing and +0.070 from the dipolar fields between the atoms (without a sample's shape). Half the change in each element's spin–orbit energy is Mn +0.061, Au +0.235, Ga −0.001. That splits what two elements cause together equally between them, and would add up to the first part if second order were exact.", "Orbital moments are means over a site's atoms, projected on orthogonalised (Löwdin) atomic orbitals, in second variation, and positive where parallel to the atom's spin.", "The dipolar part is summed over the spin density of the run without spin–orbit coupling. It leaves out each atom's field on itself, taking an atom to be all the points that lie nearest to it. With touching spheres as the atoms, it would be +0.072 meV per magnetic atom, in place of +0.070.", "In its projected form, r²SCAN sees the spin density only along the direction that is being tested, so a tilt of the spins away from that direction has no exchange field. Symmetry lets the spins cant when they lie along some of these directions. The projected form leaves out the energy of that canting, which can exceed the whole anisotropy, and reverse its sign.", "The finest k-mesh has 4,860 points. The directions' energies are summed on it by tetrahedra, which have no smearing but converge more slowly with the k-mesh. The density, the spin and orbital moments and the elements' shares have a Gaussian smearing of 0.1 eV. The PAW data and the cutoff, of 528 eV, are the defaults of the DFT code."]}, "run_times": {"this_property": ["r²SCAN single point (14 atoms, 180 k-points, spin-polarised): 1.9 min on 8 vCPUs (Intel Xeon).", "NumPy and SciPy, dipolar sum over the spin density: 8 s on 8 vCPUs (Intel Xeon).", "r²SCAN single point with force-theorem magnetic anisotropy, continued from the converged state, 2 runs (14 atoms, 180 k-points, spin-polarised): 11 min (1,440-point k-mesh for the non-self-consistent bands) and 26 min (4,860-point k-mesh for the non-self-consistent bands) on 8 vCPUs (Intel Xeon).", "Together these used 5.2 vCPU-hours."]}}